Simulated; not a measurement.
{"formula": "SrSbSe2F", "space_group": "P4/nmm", "property": "surface energy and work function", "of": {"face": "(1 1 1)", "termination": "Sr, with Se at 0.26 Å beneath it as cut"}, "method": {"name": "r²SCAN+rVV10 on a slab", "program": "dft", "known_error": "In our r²SCAN tests, work functions were 0.2 eV too low on average and up to 0.7 (37 faces of 16 crystals), and five elements' mean surface energies within 21% of measurement; compounds' are untested."}, "notes": ["The surface stress is rough: in our test on one face of a metal, it went from 0.8 to 1.9 N/m with the mesh and the thickness.", "Layers, chains or molecules can stay where the learned potential left them, with forces under the limit, so the outer atoms' moves are unsure.", "The cut breaks 4.7 Sb–Se (2.90 Å), 4.7 Sr–F (2.48 Å) and 4.7 Sr–Se (3.17 Å) bonds per nm², for the two new faces together.", "The slab is bare and stoichiometric. A learned potential (PET-OMat) chose its cut and starting positions, from which r²SCAN+rVV10 relaxed it, with its middle held. A reconstruction may have been missed, and no other thickness was tried.", "The values leave out spin–orbit coupling.", "The remaining notes are on the crystal's structure and ground state.", "The ground state's two gaps alone don't show whether spin–orbit coupling has inverted the bands."], "caution": "Some of these results are doubtful; see the notes after them.", "structure": {"origin_choice": 2, "cell": {"a": 4.082, "c": 14.319}, "sites": [["Sr", "2c", 0.25, 0.25, 0.099], ["Sb", "2c", 0.25, 0.25, 0.6331], ["Se", "2c", 0.25, 0.25, 0.3894], ["Se", "2c", 0.25, 0.25, 0.8094], ["F", "2a", 0.75, 0.25, 0]], "relaxed_in": "r²SCAN+rVV10", "starting_structure": "a calculated one from the Materials Project", "slab": {"atoms": 40, "thickness_A": 11.3, "surface_cell": {"a": 5.77, "b": 14.89, "gamma": 78.8}}}, "values": {"surface_energy_J_per_m2": 0.48, "work_function_eV": null, "tensile_surface_stress_averaged_over_directions_N_per_m": -0.1, "outer_atoms_move_out_from_slab_middle_A": {"Sr": -0.28}}, "ground_state": {"method": "r²SCAN+rVV10", "program": "dft", "energy_above_hull_meV_per_atom": 0, "magnetic_order": "none"}, "notes_on_the_results": {"notes": ["The crystal has next to no gap, but the slab has one of 0.88 eV, and its Fermi level is taken at the middle of that. So its levels are unreliable, and aren't given as values.", "Another cut of this face gives 0.46 J/m².", "The remaining notes are on the crystal's structure and ground state.", "The ground state's bands, in r²SCAN+rVV10, touch or overlap only slightly, and that functional can close a real gap."]}, "run_times": {"this_property": ["The learned potential PET-OMat, first guess at the structure, which DFT may not use (10 atoms): 7 s on 4 vCPUs (AMD EPYC).", "The learned potential PET-OMat, screening and relaxations of candidate slabs, 4 runs (at most 128 atoms): from 35 s (1 face) to 3.4 min (13 faces) on 16 vCPUs (Intel Xeon), summing to 6.1 min.", "r²SCAN+rVV10 relaxation in a fixed cell, 4 runs (cell with vacuum): from 44 s (30 atoms, 27 k-points, 7 steps) to 1.8 min (30 atoms, 27 k-points, 8 steps) on 16 vCPUs (AMD EPYC), summing to 5.0 min.", "r²SCAN+rVV10 single point, 7 runs: from 22 s (10 atoms, 896 k-points) to 3.0 min (30 atoms, 56 k-points, cell with vacuum) on 16 vCPUs, summing to 10 min.", "r²SCAN+rVV10 single point with band energies, 4 runs (cell with vacuum): from 68 s to 2.5 min (both of those: 30 atoms, 56 k-points, bands at 21 k-points) on 16 vCPUs (AMD EPYC), summing to 7.4 min.", "Together these used 7.6 vCPU-hours.", "These runs were for 4 cuts of its faces together."]}}